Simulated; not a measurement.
{"formula": "Sr2ZrIr4Ge3", "space_group": "P-4m2", "property": "Bader charges", "method": {"name": "r²SCAN, with Bader's analysis of the density", "program": "our DFT code", "known_error": "In our tests on over 100 crystals, our DFT code's and VASP's mean charges of an element differed by 0.01 e in the median, and by about 0.3 e at most, in perchlorates, where our DFT code's match a calculation with all the electrons."}, "notes": ["Sites are numbered by element in the order of the structure's list, and are given only where an element's atoms differ by 0.05 e or more.", "A Bader charge is not an oxidation state: in a salt it's usually smaller, and in an alloy it also counts how the atoms share the space.", "Our own script averages the atoms' charges, and gives any maximum of the density on a bond between two like atoms of a non-metal or metalloid to those atoms.", "Electrons between the atoms, as in an electride, count as an atom's unless the density has a maximum there.", "The values leave out spin–orbit coupling."], "structure": {"cell": {"a": 4.229, "c": 10.953}, "sites": [["Sr", "2g", 0, 0.5, 0.2647], ["Zr", "1a", 0, 0, 0], ["Ir", "1c", 0.5, 0.5, 0.5], ["Ir", "1d", 0, 0, 0.5], ["Ir", "2g", 0, 0.5, 0.857], ["Ge", "1b", 0.5, 0.5, 0], ["Ge", "2g", 0, 0.5, 0.6206]], "relaxed_in": "r²SCAN", "starting_structure": "a calculated one from the Alexandria database"}, "values": {"mean_charges_e": {"Sr": 1.39, "Zr": 1.6, "Ir": -1.19, "Ge": 0.13}, "charges_of_unlike_sites_e": {"Ir1": -0.82, "Ir2": -0.84, "Ir3": -1.55, "Ge1": -0.01, "Ge2": 0.2}, "mean_basin_volumes_Å3": {"Sr": 17.2, "Zr": 14.3, "Ir": 24.4, "Ge": 16.6}}, "ground_state": {"method": "r²SCAN", "program": "our DFT code", "energy_above_hull_meV_per_atom": 37, "magnetic_order": "none"}, "run_times": {"this_property": ["Our DFT code, r²SCAN single point with Bader charges (10 atoms, 432 k-points): 65 s on 4 vCPUs (Intel Xeon)."]}}